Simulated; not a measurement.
{"formula": "NbSe2", "space_group": "P-6m2", "property": "Bader charges", "method": {"name": "r²SCAN+rVV10, with Bader's analysis of the density", "program": "our DFT code", "known_error": "In our tests on over 100 crystals, our DFT code's and VASP's mean charges of an element differed by 0.01 e in the median, and by about 0.3 e at most, in perchlorates, where our DFT code's match a calculation with all the electrons."}, "notes": ["A Bader charge is not an oxidation state: in a salt it's usually smaller, and in an alloy it also counts how the atoms share the space.", "Our own script averages the atoms' charges, and gives any maximum of the density on a bond between two like atoms of a non-metal or metalloid to those atoms.", "Electrons between the atoms, as in an electride, count as an atom's unless the density has a maximum there.", "The remaining notes are on the crystal's structure and ground state.", "r²SCAN+rVV10 can give a metal moments that are too large, or that the real one lacks, and can choose the wrong order."], "caution": "The crystal's structure or ground state is in some doubt; see the notes after the results.", "values": {"mean_charges_e": {"Nb": 1.53, "Se": -0.76}, "mean_basin_volumes_Å3": {"Nb": 13.9, "Se": 26.6}}, "structure": {"cell": {"a": 3.474, "c": 25.707}, "sites": [["Nb", "1a", 0, 0, 0], ["Nb", "1d", "1/3", "2/3", 0.5], ["Nb", "2g", 0, 0, 0.2487], ["Se", "2g", 0, 0, 0.4351], ["Se", "2h", "1/3", "2/3", 0.0648], ["Se", "2i", "2/3", "1/3", 0.184], ["Se", "2i", "2/3", "1/3", 0.3137]], "relaxed_in": "r²SCAN+rVV10", "starting_structure": "a measured one from the Crystallography Open Database"}, "ground_state": {"method": "r²SCAN+rVV10", "program": "our DFT code", "energy_above_hull_meV_per_atom": 0, "magnetic_order": "ferromagnetic", "kind_of_order_is_decided_in_this_method": false}, "notes_on_the_results": {"notes": ["The remaining notes are on the crystal's structure and ground state.", "The magnetic order is undecided, since the lowest states are too close to rank with confidence."]}, "run_times": {"this_property": ["Our DFT code, r²SCAN+rVV10 single point with Bader charges (12 atoms, 392 k-points, spin-polarised): 39 s on 16 vCPUs (AMD EPYC)."]}}